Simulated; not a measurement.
{"formula": "NbS2Cl2", "space_group": "C2/m", "property": "relaxed structure and ground state", "method": {"name": "PBE0", "program": "dft", "in_general": "The crystal is relaxed with density functional theory in a plane-wave PAW code, using PBE0, a hybrid functional with a quarter of exact exchange, with spin. DFT starts from a learned potential's guess (PET-MAD or PET-OMat) where that lies near the starting structure, and from the starting structure too where the guess goes far. A few collinear magnetic orders are tried wherever a moment survives, and the relaxation keeps the starting symmetry unless such an order lowers it. All this is at 0 K, for perfectly ordered crystals, without zero-point energy, spin–orbit coupling, a Hubbard U or long-range dispersion forces. Here r²SCAN relaxes each crystal first and searches its magnetic orders. PBE0 then relaxes it again on a coarser k-mesh, and its energy is corrected to the usual mesh by the change that r²SCAN shows between the two. In HSE06, where we tested it, that leaves an error of about 2 meV per atom in an insulator, and up to 20 in a metal. Where both functionals give a crystal no moments and a gap of over 0.15 eV, and r²SCAN shows that the coarser mesh displaces its structure, that is corrected in the same way."}, "caution": "Some of these results are doubtful; see the notes after them.", "values": {"volume_Å3_per_atom": 26.19, "density_g_per_cm3": 2.89, "formation_energy_eV_per_atom": -1.189, "band_gap_eV": 3.42, "least_direct_gap_eV": 3.42, "magnetic_order": "none"}, "structure": {"cell": {"a": 6.32, "b": 11.074, "c": 8.098, "beta": 112.44}, "sites": [["Nb", "4g", 0, 0.1286, 0], ["S", "4i", 0.1566, 0, 0.2696], ["S", "4i", 0.3429, 0, 0.1176], ["Cl", "8j", 0.2147, 0.2074, 0.8089]], "relaxed_in": "PBE0", "starting_structure": "a measured one from the Crystallography Open Database", "before_relaxation": {"space_group": "C2/m", "cell": {"a": 6.278, "b": 11.091, "c": 6.693, "beta": 111.06}, "sites": [["Nb", "4g", 0, 0.1295, 0], ["S", "4i", 0.1468, 0, 0.3242], ["S", "4i", 0.3441, 0, 0.1477], ["Cl", "8j", 0.2214, 0.2077, 0.7653]]}}, "measured": ["Measured at an unlisted temperature: a = 6.278 Å, b = 11.091 Å, c = 6.693 Å and β = 111.06° (Rijnsdorp et al., Journal of Solid State Chemistry 30, 365, 1979; COD 1522781). The relaxed volume is 20.4% larger. In the measured cell, the relaxed fractional coordinates put every atom within 0.40 Å of its measured place."], "notes_on_the_results": {"notes": ["Relaxed NbS₂Cl₂: space group C2/m, 10 atoms in the primitive cell, 26.19 Å³ per atom, 2.89 g/cm³", "Neighbours: Nb has 4 S (2 at 2.46 and 2 at 2.47 Å), 4 Cl (2 at 2.57 and 2 at 2.61 Å) and 1 Nb at 2.85 Å. S1 has 1 S at 2.00 Å and 2 Nb at 2.47 Å. S2 has 1 S at 2.00 Å and 2 Nb at 2.46 Å. Cl has 2 Nb at 2.57 and 2.61 Å (106° apart).", "The strongest bonds, judged by their lengths, form layers, and the shortest contact between those is S–S at 4.52 Å.", "Formation energy: −1.189 eV per atom, from bcc Nb (space group Im-3m), orthorhombic S₈ (space group Fddd) and Cl₂ molecules.", "Magnetism: no moments.", "r²SCAN had relaxed the crystal to 23.06 Å³ per atom.", "Band gap (PBE0): 3.42 eV, direct, at the zone-boundary point k = (0, 1, 0.5). On this structure r²SCAN's gap is 1.91 eV, and direct. Here k is in the reciprocal axes of the conventional cell."], "on_the_method": {"caveats": ["Its layers, chains or molecules are all but unbound in this functional, so its volume probably depends on where the relaxation stopped."]}}, "run_times": {"this_calculation": ["r²SCAN single point, 3 runs (10 atoms): from 8 s (3×3×3 k-mesh) to 24 s (180 k-points) on 4 vCPUs (AMD EPYC), summing to 43 s.", "r²SCAN relaxation (10 atoms, 45 k-points, 8 steps): 15 s on 4 vCPUs (AMD EPYC).", "r²SCAN relaxation (10 atoms, 180 k-points, 2 steps): 4 s on 16 vCPUs (AMD EPYC).", "PBE0 relaxation, 2 runs (10 atoms, 3×3×3 k-mesh): 25 s (2 steps) and 58 s (12 steps) on 16 vCPUs (AMD EPYC).", "r²SCAN single point with band energies (10 atoms, 40 k-points, bands at 109 k-points): 5 s on 16 vCPUs (AMD EPYC).", "r²SCAN single point with band energies (10 atoms, 40 k-points, bands at 33 k-points): 21 s on 4 vCPUs (AMD EPYC).", "PBE0 single point with band energies (10 atoms, 45 k-points, bands at 2 k-points): 17 s on 16 vCPUs (AMD EPYC).", "Together these used 34 vCPU-minutes."]}}